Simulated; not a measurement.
{"formula": "Nb14MoZn", "space_group": "P4/mmm", "property": "plasma frequency and Fermi velocity", "method": {"name": "r²SCAN", "program": "The DFT code and BoltzTraP2 26.3.1", "known_error": "In our tests on 28 metals, its plasma frequencies missed the measured ones by 13% in the median and were mostly too high, most of all in the magnets Fe and FeSn, at 1.7 and 2.6 times the measured."}, "notes": ["BoltzTraP2 interpolated the bands from 80 irreducible k-points. The sums over the Fermi surface are at 300 K, without spin–orbit coupling. The plasma frequency is Drude's, unscreened. All electrons are taken to have one mean free path λ, which isn't calculated. Correlations that make electrons heavier are left out."], "structure": {"cell": {"a": 6.548, "c": 6.589}, "sites": [["Nb", "1a", 0, 0, 0], ["Nb", "1c", 0.5, 0.5, 0], ["Nb", "2e", 0, 0.5, 0.5], ["Nb", "2f", 0, 0.5, 0], ["Nb", "8r", 0.2452, 0.2452, 0.2512], ["Mo", "1b", 0, 0, 0.5], ["Zn", "1d", 0.5, 0.5, 0.5]], "relaxed_in": "r²SCAN", "starting_structure": "a calculated one from the Alexandria database"}, "values": {"plasma_frequency_eV": 5.12, "rms_fermi_velocity_1e5_m_per_s": 4.1, "resistivity_times_mean_free_path_1e-16_ohm_m2": 8.43, "lowest_plasma_frequency_eV": 5.03, "highest_plasma_frequency_eV": 5.17, "resistivity_times_mean_free_path_along_best_axis_1e-16_ohm_m2": 8.39, "resistivity_times_mean_free_path_along_worst_axis_1e-16_ohm_m2": 8.52}, "ground_state": {"method": "r²SCAN", "program": "dft", "energy_above_hull_meV_per_atom": 35, "magnetic_order": "none"}, "notes_on_the_results": {"notes": ["The plasma frequency is 5.17 eV in the ab plane and 5.03 along c, with a root mean square of 5.12. On their own k-mesh, these sums have 1.06 states per eV and atom at the Fermi level.", "The resistivity times λ is 8.39 × 10⁻¹⁶ Ω m² in the ab plane and 8.52 along c, with a harmonic mean of 8.43."]}, "run_times": {"this_property": ["r²SCAN single point with band energies, 3 runs (16 atoms, 150 k-points): from 12 s (bands at 80 k-points) to 35 s (bands at 320 k-points) on 16 vCPUs, summing to 61 s.", "BoltzTraP2, band interpolation and Boltzmann transport, 2 runs (16 atoms, 14 bands): 4 s (80 irreducible k-points) and 5 s (36 irreducible k-points) on 4 vCPUs (Intel Xeon).", "Together these used 17 vCPU-minutes."]}}